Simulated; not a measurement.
{"formula": "CrMn3Ni12", "space_group": "P4/mmm", "property": "Bader charges", "method": {"name": "r²SCAN, with Bader's analysis of the density", "program": "our DFT code", "known_error": "In our tests on over 100 crystals, our DFT code's and VASP's mean charges of an element differed by 0.01 e in the median, and by about 0.3 e at most, in perchlorates, where our DFT code's match a calculation with all the electrons."}, "notes": ["A Bader charge is not an oxidation state: in a salt it's usually smaller, and in an alloy it also counts how the atoms share the space.", "Our own script averages the atoms' charges, and gives any maximum of the density on a bond between two like atoms of a non-metal or metalloid to those atoms.", "Electrons between the atoms, as in an electride, count as an atom's unless the density has a maximum there.", "The remaining notes are on the crystal's structure and ground state.", "r²SCAN puts the magnetic metals Cr, Fe and Co too low in energy beside many of their compounds, so one that has been made can seem unstable, most of all where that element is among its competing phases.", "r²SCAN can give a metal moments that are too large, or that the real one lacks, and can choose the wrong order."], "values": {"mean_charges_e": {"Cr": 0.85, "Mn": 0.68, "Ni": -0.24}, "mean_basin_volumes_Å3": {"Cr": 9.7, "Mn": 10.0, "Ni": 11.5}}, "structure": {"cell": {"a": 3.54, "c": 14.176}, "sites": [["Cr", "1a", 0, 0, 0], ["Mn", "1b", 0, 0, 0.5], ["Mn", "2g", 0, 0, 0.2499], ["Ni", "1c", 0.5, 0.5, 0], ["Ni", "1d", 0.5, 0.5, 0.5], ["Ni", "2h", 0.5, 0.5, 0.249], ["Ni", "4i", 0, 0.5, 0.1235], ["Ni", "4i", 0, 0.5, 0.3746]], "relaxed_in": "r²SCAN", "starting_structure": "a calculated one from the Alexandria database"}, "ground_state": {"method": "r²SCAN", "program": "our DFT code", "energy_above_hull_meV_per_atom": 8, "magnetic_order": "ferromagnetic"}, "run_times": {"this_property": ["Our DFT code, r²SCAN single point with Bader charges (16 atoms, 1,176 k-points, spin-polarised): 1.7 min on 16 vCPUs (AMD EPYC)."]}}